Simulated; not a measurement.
{"formula": "MoS2", "space_group": "R3m", "property": "a dopant's or impurity's charge states, levels and formation energy", "of": {"defect": "interstitial Si"}, "series": ["Guests between the atoms in MoS2 (R3m)", "Si between the atoms in different crystals"], "results": {"r²SCAN+rVV10": {"method": {"name": "r²SCAN+rVV10 supercell at one k-point, searched from several starting structures in PBEsol, corrected for its size, and set against HSE06's band edges, with the energies of the states that are stable or nearly so from a larger supercell of 96 atoms at four k-points", "program": "VASP 6.6.1 for the supercells and the alignment of the band edges, and our DFT code for the host's permittivities, gap in HSE06 and competing phases, with our own scripts for the search, the relaxations and the size correction", "known_error": "As it's run here, against 10 measured levels of interstitials (all in Si or Ge), this method was 0.08 eV off on average, or 7% of the gap (18% at worst), where guessing mid-gap is 27% off. Any that it didn't find in the gap (2) count as at its edge. That passed our mark. The tests of the method as it's run here weren't blind: the calculation, and our rules for which values count, were refined after results on those cases had been seen, though nothing was fitted to them. Formation energies were checked only for 8 interstitial 3d metals in Si, and were 0.43 eV (16%) from measured ones on average, and mostly too low.", "formation_energies": "They are VASP's, all lowered by 0.05 eV, which is our DFT code's difference from it on single points at a charge of +2, each with its own elements. That is because VASP's PAW files here are lighter."}, "values": {"host_band_gap_in_HSE06_eV": 1.43, "stable_charges": [2, 0], "further_charges_may_be_stable": true, "transition_levels": [{"charges": "+2/0", "above_valence_band_eV": 1.04}], "formation_energy_with_fermi_level_at_valence_band_top_eV": {"+3": 2.61, "+2": 1.93, "+1": 3.0, "0": 4.02}, "formation_energy_with_fermi_level_in_mid_gap_eV": 3.36, "growth_for_these_energies": {"favours_the_defect": "most", "chemical_potentials_from_elements_at_0_K_eV": {"Si": -0.26}, "in_equilibrium_with": ["solid MoSi₂ from the Materials Project", "solid SiS₂ from the Materials Project"]}}, "bader_charges": {"method": "Bader's partition of r²SCAN+rVV10's density in our DFT code, on VASP's structures and spins, in units of e. They are usually much smaller than formal charges.", "by_the_cell's_charge": {"+2": {"guest": 1.52, "nearest_neighbours": [{"element": "S", "count": 6, "mean_charge": -0.8, "in_the_perfect_crystal": -0.66}]}, "0": {"guest": 1.5, "nearest_neighbours": [{"element": "S", "count": 5, "mean_charge": -0.86, "in_the_perfect_crystal": -0.66}]}}}, "second_code": {"method": "Our DFT code repeated the stable states in r²SCAN+rVV10 as single points on VASP's structures and spins, with its own PAW files and its own energies of the elements. It then searched each for a lower electronic state, with the spin free and the atoms held. The structures, the band edges, any change in a larger supercell and any hydrogen-like estimate are taken from the first calculation, so those aren't checked.", "levels_above_valence_band": {"(+2/0)": {"VASP_eV": 1.04, "dft_eV": 1.05, "difference_as_percent_of_the_gap": 0.7}}, "formation_energy_from_the_elements_in_mid_gap": {"VASP_eV": 3.15, "dft_eV": 3.1, "difference_as_percent": -1.7}, "search_by_charge": {"+2": "It found no state more than 0.05 eV lower.", "0": "It found no state more than 0.05 eV lower."}}}, "HSE06": {"method": {"name": "HSE06 supercell at one k-point, with the atoms relaxed from where r²SCAN+rVV10 left them after a search in PBEsol, and corrected for its size, with r²SCAN+rVV10's changes of energy in a larger supercell of 96 atoms at four k-points", "program": "Our DFT code, after the semilocal runs in VASP 6.6.1, with our own scripts for the search, the relaxations and the size correction", "known_error": "As it's run here, against 9 measured levels of interstitials (all in Si or Ge), this method was 0.13 eV off on average, or 12% of the gap (28% at worst), where guessing mid-gap is 26% off. Any that it didn't find in the gap (2) count as at its edge. That missed our pass mark, since it lacked over a fifth of the levels. It gave no value for 1 more. The tests of the method as it's run here weren't blind: the calculation, and our rules for which values count, were refined after results on those cases had been seen, though nothing was fitted to them."}, "values": {"host_band_gap_eV": 1.3, "stable_charges": [2, 0], "further_charges_may_be_stable": true, "transition_levels": [{"charges": "+2/0", "above_valence_band_eV": 0.97, "below_conduction_band_eV": 0.33}]}}, "DD-RSH-CAM": {"method": {"name": "DD-RSH-CAM supercell at one k-point, with the atoms relaxed from where r²SCAN+rVV10 left them after a search in PBEsol, and corrected for its size, with r²SCAN+rVV10's changes of energy in a larger supercell of 96 atoms at four k-points", "program": "Our DFT code, after the semilocal runs in VASP 6.6.1, with our own scripts for the search, the relaxations and the size correction", "known_error": "As it's run here, against 9 measured levels of interstitials (all in Si or Ge), this method was 0.23 eV off on average, or 20% of the gap (54% at worst), and mostly too high, where guessing mid-gap is 26% off. Any that it didn't find in the gap (2) count as at its edge. That missed our pass mark, since it lacked over a fifth of the levels. It gave no value for 1 more. The tests of the method as it's run here weren't blind: the calculation, and our rules for which values count, were refined after results on those cases had been seen, though nothing was fitted to them."}, "values": {"host_band_gap_eV": 1.32, "stable_charges": [2, 1, 0], "further_charges_may_be_stable": true, "transition_levels": [{"charges": "+2/+1", "above_valence_band_eV": 0.95, "below_conduction_band_eV": 0.37, "doubt": "One of its states may have a widely spread carrier, so it is less sure"}, {"charges": "+1/0", "above_valence_band_eV": 0.98, "doubt": "One of its states may have a widely spread carrier, so it is less sure"}]}}}, "formation_energy_from_the_elements_in_mid_gap": {"about": "The guest comes from its element at 0 K, and any atom that it replaces returns to its own, so no compound limits their chemical potentials. The Fermi level is in the middle of HSE06's gap, and each method has its own lowest charge there. The elements have r²SCAN's structures and magnetic orders in each method, but for weak moments and moves worth under 0.05 eV, and any change that r²SCAN found in a larger supercell is added in each. Unless it's noted otherwise, the r²SCAN and rev-vdW-DF2 values are VASP's, shifted by our DFT code's difference from it on single points in r²SCAN. The HSE06 value comes from the same code and supercells as its levels, with no dispersion forces. The rev-vdW-DF2 value comes from single points in VASP on r²SCAN's structures and spins, at each charge within 0.5 eV of the lowest in r²SCAN. HSE06's and rev-vdW-DF2's formation energies haven't been checked against measurements.", "r²SCAN+rVV10": {"program": "VASP, shifted towards our DFT code", "charge": 2, "energy_eV": 3.1}, "HSE06": {"program": "our DFT code", "charge": 2, "energy_eV": 3.27, "by_charge_with_fermi_level_at_valence_band_top_eV": {"+2": 1.97, "0": 3.91}}, "rev-vdW-DF2": {"program": "VASP, shifted towards our DFT code", "charge": 2, "energy_eV": 2.92}, "agreement": {"on_the_sign": "they agree", "spread_eV": 0.35, "spread_as_percent_of_the_mean_size": 11}}, "explaining_quantities": {"about": "These are for the first supercell, and the charges that came out stable, except those whose energy is only an estimate. Each functional relaxes from the last one's structure, and stops once it's predicted to gain under 8 meV more (16 in r²SCAN, after its first step), so distances may be a few hundredths of an Å off its own minimum, or still the last one's. One k-point can split bonds that should be equal, by as much as 6% for a soft centre in a narrow gap, and so a splitting of that size doesn't show a real distortion. A guest's move off its site may be false too. Orbitals are Kohn–Sham ones at the supercell's one k-point, which misses the band edges, and count from that functional's own valence-band top with no correction for the cell's charge, so they aren't transition levels. The nearest atoms needn't all be bonded.", "host_band_edges_on_r²SCAN+rVV10's_structure_with_the_mean_potentials_aligned": {"r²SCAN+rVV10": {"valence_band_top_eV": 0.0, "conduction_band_bottom_eV": 1.03}, "HSE06": {"valence_band_top_eV": -0.29, "conduction_band_bottom_eV": 1.14}}, "host_static_permittivity_in_r²SCAN_principal_values": [5.9, 14.9, 14.9], "r²SCAN+rVV10": {"moments_and_shares": "within VASP's atomic spheres", "by_charge": {"+2": {"no_atom_moved_in_this_functional": true, "nearest_atoms_Å": {"S": [2.35, 2.36, 2.37, 2.47, 2.47, 2.48]}, "largest_move_of_a_host_atom_Å": 0.04, "the_cell's_moment_μB": 0, "highest_filled_orbital": {"eV": -0.48, "percent_on_the_guest": 12}, "lowest_empty_orbital": {"eV": 0.96, "percent_on_the_guest": 3}}, "0": {"nearest_atoms_Å": {"S": [2.16, 2.33, 2.33, 2.6, 2.61]}, "largest_move_of_a_host_atom_Å": 0.62, "the_cell's_moment_μB": 0, "highest_filled_orbital": {"eV": 0.51, "percent_on_the_guest": 2}, "lowest_empty_orbital": {"eV": 0.99, "percent_on_the_guest": 3}}}}, "HSE06": {"moments_and_shares": "Hirshfeld's and Voronoi's, in our DFT code", "by_charge": {"+2": {"no_atom_moved_in_this_functional": true, "nearest_atoms_Å": {"S": [2.37, 2.38, 2.38, 2.48, 2.49, 2.49]}, "largest_move_of_a_host_atom_Å": 0.04, "the_cell's_moment_μB": 0, "highest_filled_orbital": {"eV": -0.51, "percent_on_the_guest": 13}, "lowest_empty_orbital": {"eV": 1.39, "percent_on_the_guest": 2}}, "0": {"nearest_atoms_Å": {"S": [2.17, 2.33, 2.33, 2.63, 2.63]}, "largest_move_of_a_host_atom_Å": 0.62, "the_cell's_moment_μB": 0, "highest_filled_orbital": {"eV": 0.42, "percent_on_the_guest": 4}, "lowest_empty_orbital": {"eV": 1.46, "percent_on_the_guest": 5}}}}, "DD-RSH-CAM": {"moments_and_shares": "Hirshfeld's and Voronoi's, in our DFT code", "by_charge": {"+2": {"no_atom_moved_in_this_functional": true, "nearest_atoms_Å": {"S": [2.37, 2.38, 2.38, 2.48, 2.49, 2.49]}, "largest_move_of_a_host_atom_Å": 0.04, "the_cell's_moment_μB": 0, "highest_filled_orbital": {"eV": -0.53, "percent_on_the_guest": 13}, "lowest_empty_orbital": {"eV": 1.42, "percent_on_the_guest": 3}}, "+1": {"nearest_atoms_Å": {"S": [2.34, 2.37, 2.37, 2.49, 2.49, 2.51]}, "largest_move_of_a_host_atom_Å": 0.05, "the_cell's_moment_μB": 1, "moment_on_the_guest_μB": 0.06, "highest_filled_orbital": {"eV": 0.9, "percent_on_the_guest": 6}, "lowest_empty_orbital": {"eV": 1.41, "percent_on_the_guest": 3}}, "0": {"nearest_atoms_Å": {"S": [2.17, 2.34, 2.34, 2.63, 2.63]}, "largest_move_of_a_host_atom_Å": 0.63, "the_cell's_moment_μB": 0, "highest_filled_orbital": {"eV": 0.43, "percent_on_the_guest": 4}, "lowest_empty_orbital": {"eV": 1.46, "percent_on_the_guest": 5}}}}}, "structure": {"host": {"relaxed_in": "r²SCAN+rVV10", "relaxed_by": "our DFT code", "cell": {"a": 3.175, "c": 18.585}, "sites": [["Mo", "3a", 0, 0, 0], ["S", "3a", 0, 0, 0.2497], ["S", "3a", 0, 0, 0.417]], "starting_structure": "a measured one from the Crystallography Open Database"}, "defect_in_r²SCAN+rVV10": {"supercell_vectors_Å": [[6.351, -3.667, -6.195], [0.0, 7.333, -6.195], [6.351, 3.667, 6.195]], "the_16_nearest_atoms_from_the_guest_by_charge_Å": {"+2": [["S", 0.0, 1.85, 1.46], ["S", -1.61, -0.94, 1.46], ["S", 1.62, -0.94, 1.46], ["S", -1.6, 0.92, -1.64], ["S", 1.61, 0.92, -1.63], ["S", 0.01, -1.86, -1.64], ["Mo", 0.01, -0.01, 3.04], ["Mo", 0.01, 1.83, -3.19], ["Mo", -1.58, -0.93, -3.19], ["Mo", 1.59, -0.93, -3.19], ["S", -3.19, 1.83, 1.44], ["S", 3.2, 1.84, 1.44], ["S", 0.01, -3.7, 1.44], ["S", 0.01, 3.66, -1.63], ["S", -3.17, -1.84, -1.63], ["S", 3.18, -1.84, -1.63]], "0": [["S", -0.01, 2.03, 0.75], ["S", -1.62, -1.24, 1.12], ["S", 1.62, -1.24, 1.12], ["S", -1.6, 0.61, -1.96], ["S", 1.61, 0.61, -1.96], ["Mo", 0.0, -0.4, 2.75], ["S", 0.0, -2.14, -1.96], ["S", 3.19, 1.53, 1.1], ["S", -3.2, 1.53, 1.11], ["Mo", 0.0, 1.53, -3.51], ["S", 0.0, 3.38, -1.99], ["Mo", 1.58, 2.47, 2.61], ["Mo", -1.58, 2.47, 2.61], ["Mo", 1.59, -1.22, -3.52], ["Mo", -1.59, -1.22, -3.52], ["S", 0.0, -3.99, 1.12]]}}}, "notes": {"on all the methods": ["Charges from +4 to 0 were calculated, in a supercell of 48 atoms whose images lie 9.6 Å apart. There, at one mean-value k-point, away from Γ, VASP relaxed 81 defect structures with PBEsol, and then, with r²SCAN+rVV10, the best at each charge that the defect held. A relaxation stops, often at its first step in the second functional, once it is predicted to gain under 4 meV more in the first or 8 meV in the second (16 after its first step), and that gain is counted. One that runs out of steps may have up to 50 meV left. The size correction (after Kumagai and Oba) uses a static permittivity of 5.9 to 14.9 by axis. That correction takes the crystal as uniform, and served for the search's comparisons of sites, structures and spins in PBEsol and r²SCAN+rVV10, and for relaxation energies. For the formation energies and levels it was then replaced, in each functional and supercell, by a like correction for a Gaussian charge in a stack of dielectric slabs, one for each layer, with 0.7 Å of vacuum between them and the same overall permittivities. That includes a dipole across the nearest gap between layers, whose size was matched to the far atoms' potentials. None of the tests against measurements used the slabs. Of the structures in PBEsol, 36 began from random places, at charges of +2, +1 and 0, and one of these came to no usable end. Where PBEsol left other forms near the best there, the lowest few were relaxed in r²SCAN+rVV10 too. Last, five in PBEsol began from the best structure of a nearby charge. That stage found no clearly lower state that is counted.", "Each layer's mean position in its plane was held, since in a supercell one defect can make whole layers slide, as it couldn't in a large crystal. No run was made at a negative charge, since the search stops where PBEsol shows no level of the defect's own for more electrons, so such a state isn't ruled out.", "Only its likeliest places and some random ones were calculated, so a lower one may have been missed.", "A guest that takes a host atom's site, and leaves that atom between the others, can count as this defect too, but the search often misses such forms. The values aren't compared with those of the two as separate defects, which may cost less.", "Only the nearest neighbours are listed, so longer bonds may be left out.", "Every value leaves out spin–orbit coupling, which in r²SCAN+rVV10 narrows the host's gap by 0.03 eV (3%).", "The host was relaxed with its symmetry kept. On a coarser k-mesh that both codes took, VASP's gap with the supercell's PAW files differs from our DFT code's in HSE06 by +0.014 eV (+1.0%), and in DD-RSH-CAM by +0.005 eV (+0.4%).", "DD-RSH-CAM's share of exact exchange comes from the electronic permittivity in r²SCAN, and wasn't made self-consistent. Fitted to the screening in the random-phase approximation on r²SCAN's bands, its inverse range is 1.39 Å⁻¹.", "The search can still miss a lower structure. In 91 settled defects of a random sample, twelve further random starting structures at each charge that they held lowered the least energy at some Fermi level by over 0.1 eV in 11, in r²SCAN's first supercell. The median of those falls was 0.4 eV (17% of the gap), and the largest 1.9 eV. Counting unstable charges too, 27 of 424 states fell by over 0.1 eV. This record's values include no such further random structures.", "To scale any error here, 0.1 eV is 7% of this crystal's gap in HSE06. The tests and other runs of ours that the methods' notes cite mostly used earlier builds of the programs."], "on r²SCAN+rVV10": ["Aligned by the mean electrostatic potential, HSE06's valence-band top lies 0.29 eV below r²SCAN+rVV10's, and its conduction-band bottom 0.11 eV above r²SCAN+rVV10's, whose gap is 1.03 eV with the supercell's settings. Unless it is said below, a deep level stays put while those edges move, so its depth changes by that edge's shift.", "With r²SCAN+rVV10, VASP also relaxed the states that are stable or nearly so in a larger supercell, of 96 atoms whose images lie 12.7 Å apart, and corrected them likewise. That changed their energies by −0.01 eV at +2, +0.11 eV at +1 and +0.03 eV at 0. In that cell they and the perfect crystal were last relaxed with four k-points in place of one, which by itself changed their energies by up to 0.01 eV, except that a state with a trapped or a widely spread carrier kept one, and takes that change from a state without it. The results include those changes, while the structures and the relaxation that follows a capture are the first cell's. Any other charge takes the change of the nearest one that was repeated. Counting from the valence-band top, the first cell alone gave (+2/+1) at 0.95 eV; (+1/0) at 1.10 eV.", "The level (+2/0) takes more than one electron at once, but there the charge +1 lies 0.03 eV higher, so near that a negative U isn't shown.", "At a charge of +2, it has 6 S at 2.35 to 2.48 Å. At a charge of 0, it has 5 S at 2.16 to 2.61 Å.", "From its element at 0 K, whatever else that would form, it costs 0.26 eV less.", "The following capture's numbers are only for information, and aren't settled, since a carrier has a wide orbital, which so small a cell confines. At a charge of 0 the defect can capture a hole from the valence-band top, which frees 1.02 eV. The atoms then move, by 4.6 amu^½ Å in mass-weighted distance. Any error in HSE06's gap passes into these energies. This capture is at the level (+1/0), 1.02 eV above the valence-band top and 0.41 eV below the conduction-band bottom. That isn't among the levels above, since the state at a charge of +1 misses being stable by 0.03 eV where it comes nearest. In that state, with one unpaired electron and 64% of the atoms' spin on eight Mo, it has 6 S at 2.34 to 2.49 Å.", "With the Fermi level at the valence-band top, the formation energy is 4.18 eV at a charge of +4. By these runs that charge is never stable, and in a larger cell the defect may not keep it.", "The size correction reaches 2.0 eV in the first supercell, so the energy at a charge of +3 is less sure.", "The chemical potentials rest on energies at 0 K in r²SCAN+rVV10, by our DFT code, of the elements, the host and any competing phases, each relaxed within its symmetry and searched for lower magnetic states in small cells. Those phases were picked from lists of known and predicted crystals by earlier calculations and learned potentials' estimates, so one may have been missed. Unmeasured cells that seem to be only the host with a little of the guest weren't counted."], "on HSE06": ["Our DFT code then relaxed the perfect cell and five of the defect's structures in HSE06, on the same lattice but without dispersion forces. The perfect cell's atoms moved by up to 0.02 Å, which gained 0.12 eV, and the defect's structures were given the same moves beforehand. The valence-band top and the gap of 1.30 eV are HSE06's by our DFT code for the crystal's own cell, whose atoms were relaxed likewise, but on a k-mesh and with its symmetry kept. That narrowed the gap by 0.13 eV.", "At each structure's end our DFT code searched for a lower electronic state, with the net spin free. The atoms were held in that search, so it can miss a state that is lower only once they have moved. For the states that count it found none more than 0.03 eV lower.", "With r²SCAN+rVV10, VASP also relaxed the states that are stable or nearly so in a larger supercell, of 96 atoms whose images lie 12.7 Å apart, and corrected them likewise. That changed their energies by −0.01 eV at +2, +0.11 eV at +1 and +0.03 eV at 0. In that cell they and the perfect crystal were last relaxed with four k-points in place of one, which by itself changed their energies by up to 0.01 eV, except that a state with a trapped or a widely spread carrier kept one, and takes that change from a state without it. HSE06 wasn't run in that cell, and its energies at those charges are given the same changes. Any other charge takes the change of the nearest one that was repeated.", "As the Fermi level rises through the gap, the defect's charge goes from +2 to 0. (+2/0) lies 0.97 eV above the valence-band top and 0.33 eV below the conduction-band bottom. It takes more than one electron at once, but there the charge +1 lies 0.01 eV higher, so near that a negative U isn't shown. No negative state was found to be stable in the gap.", "Counting from the valence-band top, the study from r²SCAN+rVV10's energies, in HSE06's gap of 1.43 eV on r²SCAN's structure, has (+2/0) at 1.04 eV.", "At a charge of +2, it has 6 S at 2.37 to 2.49 Å. At a charge of 0, it has 5 S at 2.17 to 2.63 Å.", "The defect's own relaxation in HSE06 gained 0.01 eV at +4, 0.01 eV at +3, 0.00 eV at +2, 0.02 eV at +1 and 0.01 eV at 0.", "The following capture's numbers are only for information, and aren't settled, since one of its two states isn't counted as stable. At a charge of 0 the defect can capture a hole from the valence-band top, which frees 0.96 eV. The atoms then move, by 4.6 amu^½ Å in mass-weighted distance, and give 0.38 eV to phonons, so the emission peaks at 0.58 eV. By the forces that set off that motion, the phonons' mean energy is 21 meV, and so the Huang–Rhys factor is 18. That makes the band 0.21 eV wide at half its height in the cold, and 0.34 eV at 300 K. The two states' parabolas cross 0.22 eV up, which is the classical barrier to capture without light. Any error in HSE06's gap passes into these energies. This capture is at the level (+1/0), 0.96 eV above the valence-band top and 0.34 eV below the conduction-band bottom. That isn't among the levels above, since the state at a charge of +1 misses being stable by 0.01 eV where it comes nearest. In that state, with one unpaired electron and 40% of the atoms' spin on three Mo, it has 6 S at 2.33 to 2.51 Å."], "on DD-RSH-CAM": ["Our DFT code then relaxed the perfect cell and five of the defect's structures in DD-RSH-CAM, on the same lattice but without dispersion forces. The perfect cell's atoms moved by up to 0.02 Å, which gained 0.13 eV, and the defect's structures were given the same moves beforehand. The valence-band top and the gap of 1.32 eV are DD-RSH-CAM's by our DFT code for the crystal's own cell, whose atoms were relaxed likewise, but on a k-mesh and with its symmetry kept. That narrowed the gap by 0.13 eV. DD-RSH-CAM's share of exact exchange falls from 100% at short range to 8% at long range, which is the inverse of the crystal's electronic permittivity, and is half way between at 0.3 Å. Where a band edge is made of d levels whose shell isn't full, DD-RSH-CAM's gap can be far too wide: by 1 to 3 eV in the monoxides from MnO to NiO (Liu et al., 2020, J. Phys.: Condens. Matter 32, 015502). In our tests it is 0.7 eV too wide in TiO₂, whose shell is empty, and in LiCoO₂, whose cobalt has no moment, it is 6.5 eV where HSE06 gives 4.2.", "A carrier is widely spread in the hybrid. Such an electron's level is less sure.", "At each structure's end our DFT code searched for a lower electronic state, with the net spin free. The atoms were held in that search, so it can miss a state that is lower only once they have moved. For the states that count it found none more than 0.03 eV lower.", "With r²SCAN+rVV10, VASP also relaxed the states that are stable or nearly so in a larger supercell, of 96 atoms whose images lie 12.7 Å apart, and corrected them likewise. That changed their energies by −0.01 eV at +2, +0.11 eV at +1 and +0.03 eV at 0. In that cell they and the perfect crystal were last relaxed with four k-points in place of one, which by itself changed their energies by up to 0.01 eV, except that a state with a trapped or a widely spread carrier kept one, and takes that change from a state without it. DD-RSH-CAM wasn't run in that cell, and its energies at those charges are given the same changes. Any other charge takes the change of the nearest one that was repeated.", "As the Fermi level rises through the gap, the defect's charge goes from +2 to +1, then 0. (+2/+1) lies 0.95 eV above the valence-band top and 0.37 eV below the conduction-band bottom. (+1/0) lies 0.98 eV above the valence-band top and 0.34 eV below the conduction-band bottom. No negative state was found to be stable in the gap.", "Counting from the valence-band top, the study from r²SCAN+rVV10's energies, in HSE06's gap of 1.4 eV, has (+2/0) at 1.04 eV. That puts (+2/0) 0.38 eV below HSE06's conduction-band bottom.", "At a charge of +2, it has 6 S at 2.37 to 2.49 Å. At a charge of +1, with one unpaired electron and 44% of the atoms' spin on four Mo, it has 6 S at 2.34 to 2.51 Å. At a charge of 0, it has 5 S at 2.17 to 2.63 Å.", "The defect's own relaxation in DD-RSH-CAM gained 0.01 eV at +4, 0.01 eV at +3, 0.00 eV at +2, 0.02 eV at +1 and 0.01 eV at 0. At a charge of +1 a carrier has a wide orbital, which in so small a cell gains up to 0.17 eV too much by exchange with itself, so it may be bound that much less.", "The following capture's numbers are only for information, and aren't settled, since a carrier has a wide orbital, which so small a cell confines. At a charge of +1 the defect can capture a hole from the valence-band top, which frees 0.95 eV. The atoms then move, by 0.8 amu^½ Å in mass-weighted distance, and give 0.05 eV to phonons, so the emission peaks at 0.90 eV. They relax too little within the cell for the phonons' energy to be told from noise, but by a classical estimate the band is 0.12 eV wide at half its height at 300 K. As it came, that energy is 31 meV, for a Huang–Rhys factor of 1.6, which is only for information. The two states' parabolas cross 4.0 eV up, which is the classical barrier to capture without light. Any error in DD-RSH-CAM's gap passes into these energies.", "The charge +1 is stable by only 0.02 eV, which is within this method's error, so it may not be stable at all."]}, "run_times": ["HSE06 single point, with a search for lower states, in our DFT code, 2 runs (48 to 49 atoms): 139 to 280 s each on 8 vCPUs (AMD EPYC).", "HSE06 relaxation, with a search for lower states, in our DFT code, 7 runs (48 to 49 atoms): 68 to 617 s each on 8 vCPUs (AMD EPYC, Intel Xeon).", "HSE06 band edges of the host in our DFT code (3 atoms): 7 s on 16 vCPUs (AMD EPYC).", "HSE06 relaxation of the host's own cell in our DFT code (3 atoms): 12 s on 8 vCPUs (AMD EPYC).", "HSE06 band edges of the host in our DFT code (3 atoms): 26 s on 8 vCPUs (Intel Xeon).", "DD-RSH-CAM single point, with a search for lower states, in our DFT code (48 atoms): 165 s on 8 vCPUs (AMD EPYC).", "DD-RSH-CAM relaxation, with a search for lower states, in our DFT code, 6 runs (48 to 49 atoms): 103 to 815 s each on 8 vCPUs (AMD EPYC, Intel Xeon).", "DD-RSH-CAM band edges of the host in our DFT code (3 atoms): 7 s on 16 vCPUs (AMD EPYC).", "DD-RSH-CAM relaxation of the host's own cell in our DFT code (3 atoms): 15 s on 8 vCPUs (Intel Xeon).", "DD-RSH-CAM band edges of the host in our DFT code (3 atoms): 17 s on 8 vCPUs (Intel Xeon).", "DD-RSH-CAM single point, with a search for lower states, in our DFT code (49 atoms): 11 s on one H100.", "HSE06 single point of a reference in our DFT code (2 atoms): 7 s on 8 vCPUs (AMD EPYC).", "r²SCAN+rVV10 single point, with a search for lower states, in our DFT code, 3 runs (48 to 49 atoms): 67 to 117 s each on 8 vCPUs (AMD EPYC, Intel Xeon).", "r²SCAN+rVV10 single point of a reference in our DFT code (2 atoms): 3 s on 8 vCPUs (AMD EPYC)."]}